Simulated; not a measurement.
{"formula": "DyPtSb", "space_group": "F-43m", "property": "point defect", "of": {"defect": "N on Sb's site"}, "method": {"name": "HSE06 supercell at one k-point, with the atoms held where r²SCAN left them after a search in PBEsol, and corrected for its size", "program": "VASP 6.6.1, with our DFT code for the band gap and the permittivities, our DFT code for the step to the valence-band top, and pydefect 0.10.1 for the correction", "known_error": "This sort of defect wasn't checked systematically, but donors' levels deeper than 0.1 eV were 0.3 eV from measured ones on average, and anion vacancies' 0.5 eV. Any check of this hybrid's levels against measurement, here or in the notes, used r²SCAN's step from the supercell's highest filled level to the valence-band top. None was repeated with the hybrid's own step, which is used here. That step is calculated in our DFT code, and is taken to be the same in VASP."}, "notes": ["An electron that might trap itself beside it wasn't sought. Only the nearest neighbours are listed, so longer bonds may be left out.", "The remaining notes are on the crystal's structure and ground state.", "Dy is calculated as trivalent, with its 4f electrons held in the core, so their moment and levels are left out. Its PAW file is pslibrary's, regenerated with an added f projector that was set by agreement with VASP.", "The ground state's band edges weren't searched for again with spin–orbit coupling, so its gap with that may be too wide. The ground state's two gaps alone don't show whether spin–orbit coupling has inverted the bands.", "With spin–orbit coupling a gap in r²SCAN is usually too narrow, unless the bands are inverted, so it needn't be nearer the real one than the gap without.", "The ground state's values with spin–orbit coupling are our DFT code's without it, plus the changes that VASP finds in r²SCAN, since our DFT code can't add it with our PAW files that hold 4f electrons in the core."], "caution": "Some of these results are doubtful; see the notes after them.", "values": {"host_band_gap_eV": 0.77, "stable_charges": null, "transition_levels": [{"charges": "0/-1", "above_valence_band_eV": 0.15, "below_conduction_band_eV": 0.62}]}, "structure": {"cell": {"a": 6.568}, "sites": [["Dy", "4a", 0, 0, 0], ["Pt", "4c", 0.25, 0.25, 0.25], ["Sb", "4b", 0.5, 0.5, 0.5]], "relaxed_in": "r²SCAN", "starting_structure": "a calculated one from the Materials Project"}, "ground_state": {"method": "r²SCAN", "program": "our DFT code", "energy_above_hull_meV_per_atom": 0, "magnetic_order_without_4f_moments": "none"}, "notes_on_the_results": {"notes": ["Charges from +2 to −4 were calculated, in a supercell of 48 atoms whose images lie 11.4 Å apart. There, at one mean-value k-point, away from Γ, VASP relaxed 32 defect structures with PBEsol, and then, with r²SCAN, the best at each charge that the defect held. A relaxation stops, often at its first step in the second functional, once it is predicted to gain under 4 meV more in the first or 8 meV in the second, and that gain is counted. One that runs out of steps may have up to 50 meV left. The size correction (after Kumagai and Oba) uses a static permittivity of 19.4. Across a direct gap of only 0.44 eV that permittivity may be too large, and so the correction too small.", "VASP then ran HSE06 on four of the defect's structures and on the perfect cell, with the atoms held. Those are the states that were stable in r²SCAN or might become so, and the hybrid hasn't tested any other charge. The valence-band top is the perfect cell's highest level, moved by HSE06's own step from its k-point to the true top, and the gap of 0.8 eV is HSE06's by our DFT code. These values leave out spin–orbit coupling, which narrows the ground state's gap by 0.24 eV. The 4f electrons of Dy are held in the core, so any band edge, level or trapping that they would bring is left out. The step from the perfect cell's highest filled level to the valence-band top is 0.64 eV, by two HSE06 runs in our DFT code on r²SCAN's structures: the perfect supercell at its one k-point, and the crystal's own cell on a k-mesh. Having only one k-point shifts that level, usually downwards through the exact exchange, and counting the step from it cancels that error.", "A carrier is widely spread in the hybrid. In so small a cell its exchange with itself and the size correction then make its level too deep, so that isn't settled.", "A charge of −3 isn't counted, since its last carriers are probably the band's own, which only so small a cell holds near the defect.", "As the Fermi level rises through the gap, the defect's charge seems to go from 0 to −1, then −3. (0/−1) lies 0.15 eV above the valence-band top and 0.62 eV below the conduction-band bottom. (−1/−3) isn't settled, and came out 0.73 eV above the valence-band top and 0.04 eV below the conduction-band bottom. It takes more than one electron at once, but there the charge −2 lies 0.07 eV higher, so near that a negative U isn't shown. No positive state was found to be stable in the gap.", "Counting from the valence-band top, the study from r²SCAN's energies, in the same gap, has (0/−1) at 0.20 eV.", "At a charge of 0, it has 3 Dy at 2.28 Å and 1 Pt at 3.01 Å, where Sb had 4 Pt at 2.84 Å and 6 Dy at 3.28 Å (of which 3 Dy are now 4.12 to 4.15 Å away and 3 Pt are now 3.05 to 4.34 Å away), and lies 1.3 Å off the site. At a charge of −1, with one unpaired electron and 72% of the atoms' spin on four Dy, one Pt and one N, it has 3 Dy at 2.24 Å and 1 Pt at 3.01 Å, where Sb had 4 Pt at 2.84 Å and 6 Dy at 3.28 Å (of which 3 Dy are now 4.20 to 4.25 Å away and 3 Pt are now 3.09 to 4.43 Å away), and lies 1.4 Å off the site. At a charge of −3, with one unpaired electron and 58% of the atoms' spin on five Dy and three Pt, it has 3 Dy at 2.13 to 2.27 Å and 1 Pt at 2.28 Å, where Sb had 4 Pt at 2.84 Å and 6 Dy at 3.28 Å (of which 3 Dy are now 3.84 to 4.44 Å away and 3 Pt are now 3.42 to 4.40 Å away), and lies 1.5 Å off the site, and one Dy atom has moved 1.2 Å towards the defect's site.", "At a charge of −3 a carrier has a wide orbital, which in so small a cell gains up to 0.12 eV too much by exchange with itself, so it may be bound that much less.", "That near the conduction-band bottom, and at so high a charge, (−1/−3) may not lie in the gap at all, given the error of the correction for the cell's size.", "The remaining notes are on the crystal's structure and ground state.", "Without spin–orbit coupling, a narrow gap in r²SCAN of a compound of Sb, Te, Hg or Tl can be too wide as well as too narrow."]}, "run_times": {"this_property": ["Our DFT code, r²SCAN single point (3 atoms, 5×5×5 k-mesh): 4 s on 4 vCPUs (AMD EPYC).", "Our DFT code, HSE06 single point (3 atoms, 6×6×6 k-mesh): 10 s on 16 vCPUs (AMD EPYC).", "Our DFT code, r²SCAN single point with band energies (3 atoms, 7×7×7 k-mesh, bands at 4 k-points): 5 s on 4 vCPUs (AMD EPYC).", "Our DFT code, r²SCAN DFPT Γ-point phonons, permittivity and Born charges with their ground state (3 atoms, 8×8×8 k-mesh, 10×10×10 non-uniform k-mesh for the field's response in a reduced basis): 2.3 min on 4 vCPUs (AMD EPYC).", "pydefect, finite-size charge corrections, 38 runs: 2 to 3 s each on 4 vCPUs (AMD EPYC), summing to 84 s.", "Our DFT code, HSE06 single point of the perfect supercell for the step to the valence-band top (48 atoms, 1 k-point): 40 s on 16 vCPUs (Intel Xeon).", "Our DFT code, HSE06 single point with band edges for the step to the valence-band top (3 atoms, 392 k-points): 28 s on 16 vCPUs (Intel Xeon).", "Its runs, timed or not, include those on the perfect crystal, and the semilocal search for the defect's structures."]}}